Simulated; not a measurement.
{"formula": "Ta2MoCo9", "space_group": "P4/mmm", "property": "magnetic ground state among collinear orders", "method": {"name": "r²SCAN", "program": "dft", "known_error": "On metals of V to Ni other than oxides and halides in our tests, it told rightly whether a magnet has a net moment or is an antiferromagnet in 82 of 96, made strong magnets' net moments 14% too large on average, and gave moments to 13 of 22 that have no magnetic order. Its competing phases and elements may have used any of our builds. Put on one zero, their energies agreed within 0.13 meV per atom in nine of ten, but about one magnetic run in fifty ended in another state."}, "notes": ["The moments are spins alone, and a site's is that within a sphere whose radius is about 0.4 of its atom's shortest bond.", "A label such as Co1 counts that element's sites, in the structure's order.", "The values with spin–orbit coupling rest on a further run, with no atom moved and the spins started along c. All the others leave it out.", "Moments that are too large can reverse the polarisation's sign, as they do in iron.", "r²SCAN puts the magnetic metals Cr, Fe and Co too low in energy beside many of their compounds, so one that has been made can seem unstable, most of all where that element is among its competing phases.", "In our tests r²SCAN made most magnetic metals' net moments too large, a few by over half. A weak moment can be several times too large, and even a large one may not be real."], "caution": "Some of these results are doubtful; see the notes after them.", "values": {"magnetic_order": "ferromagnetic", "kind_of_order_is_decided_in_this_method": false, "net_moment_μB_per_formula_unit": 4.5, "magnetisation_T": 0.37, "site_moments_μB": {"Ta": -0.25, "Mo": -0.35, "Co1": 0.76, "Co2": 0.79, "Co3": 0.73, "Co4": 0.66}, "spin_polarisation_at_fermi_level_percent": -87, "with_spin_orbit": {"sizes_of_spin_moments_μB": {"Ta": 0.25, "Mo": 0.36, "Co": {"from": 0.68, "to": 0.81}}, "net_spin_moment_μB_per_formula_unit": 4.62}, "without_it_on_the_same_k_points": {"sizes_of_spin_moments_μB": {"Ta": 0.25, "Mo": 0.36, "Co": {"from": 0.67, "to": 0.8}}, "net_spin_moment_μB_per_formula_unit": 4.58}, "list_of_orders": [{"order": "parallel spins", "energy_meV_per_magnetic_atom": 0}, {"order": "spins opposed in half of the Co1–Co4 pairs at 2.50 Å, none of the Co2–Co2 pairs at 2.55 Å, none of the Co3–Co4 pairs at 2.57 Å and none of the Co1–Co1 pairs at 3.60 Å (0.1 μB on Mo)", "energy_meV_per_magnetic_atom": 3.0}, {"order": "spins opposed in none of the Co1–Co4 pairs at 2.50 Å, none of the Co2–Co2 pairs at 2.55 Å, all of the Co3–Co4 pairs at 2.57 Å and none of the Co1–Co1 pairs at 3.60 Å (0.1 μB on Mo and 0.3 to 1.0 μB on Co)", "energy_meV_per_magnetic_atom": 16.0}]}, "structure": {"cell": {"a": 3.6, "c": 10.785}, "sites": [["Ta", "2g", 0, 0, 0.3325], ["Mo", "1a", 0, 0, 0], ["Co", "1c", 0.5, 0.5, 0], ["Co", "2e", 0, 0.5, 0.5], ["Co", "2h", 0.5, 0.5, 0.3307], ["Co", "4i", 0, 0.5, 0.161]], "relaxed_in": "r²SCAN", "starting_structure": "a calculated one from the Alexandria database"}, "ground_state": {"method": "r²SCAN", "program": "dft", "energy_above_hull_meV_per_atom": 80}, "notes_on_the_results": {"notes": ["By their coarse meshes of k-points, the list's energies can be several meV off.", "The polarisation is averaged over about 0.1 eV, and is negative since it favours the minority spin.", "The magnetic order is undecided, since the lowest states are too close to rank with confidence. One of them has opposed spins and no net moment, and the values are for another. The opposed moments on Ta and Mo are too small to count in the order's name, and over 0.5 μB they would make it ferrimagnetic.", "This is the lowest state found from 29 collinear starts. The list's distances and energies, per Co, are from rougher runs with fewer k-points, on the structure relaxed from parallel spins. With the two compared states relaxed and with the full k-points, the best other state lies 1.9 meV per Co higher. The best other state turns over less often than the simplest orders do, as with two layers up and two down, or unevenly, as with one spin in four. Against parallel spins, the lowest of the simplest lies at +15.8 meV per Co with the full k-points. The list leaves out further states, from +31 up."]}}